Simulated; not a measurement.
{"formula": "AgBiS2", "space_group": "R-3m", "property": "refractive index and optical absorption", "method": {"name": "r²SCAN with spin–orbit coupling, by independent particles, with the shift that would give HSE06's gap without the coupling, and without excitons, local fields or phonons", "program": "dft", "known_error": "In our tests it missed 15 measured gaps of compounds of Tl, Pb or Bi by 0.4 eV on average, mostly too low, and eight refractive indices were 4% too high."}, "notes": ["Each transition is smeared by 0.1 eV, which limits how well an onset is placed.", "The remaining notes are on the crystal's structure and ground state.", "A crystal with this formula and space group has been made, but this one began from another, predicted structure, and needn't have the same arrangement of atoms.", "r²SCAN+rVV10 puts Cu's and Ag's filled d levels too high, so such a compound's gap is typically 0.6 to 1.1 eV too narrow, and can close.", "With spin–orbit coupling a gap in r²SCAN+rVV10 is usually too narrow, so it needn't be nearer the real one than the gap without."], "structure": {"cell": {"a": 4.104, "c": 23.031}, "sites": [["Ag", "3a", 0, 0, 0], ["Bi", "3b", 0, 0, 0.5], ["S", "6c", 0, 0, 0.1012]], "relaxed_in": "r²SCAN+rVV10", "starting_structure": "a calculated one from the Alexandria database"}, "values": {"refractive_index_at_long_wavelengths": 2.97, "electronic_permittivity": 8.81, "refractive_index_at_589_nm": 3.68, "refractive_index_at_589_nm_by_polarisation": {"across c": 3.76, "along c": 3.5}, "birefringence_at_long_wavelengths": 0.017, "birefringence_at_589_nm": 0.261, "abbe_number": null, "onset_of_direct_absorption_at_1_per_μm_eV": 2.22, "onset_above_band_gap_eV": 0.87, "onset_of_direct_absorption_at_10_per_μm_eV": 2.36, "direct_absorption_at_589_nm_per_μm": 0, "efficiency_of_an_ideal_solar_cell_0.5_μm_thick_by_direct_absorption_percent": 9.4}, "ground_state": {"method": "r²SCAN+rVV10", "program": "dft", "energy_above_hull_meV_per_atom": 101, "magnetic_order": "none"}, "notes_on_the_results": {"notes": ["Every transition is moved up by 0.43 eV, which without the coupling would make the least direct gap 2.68 eV, as in HSE06. The coupling narrows r²SCAN's least direct gap by 0.46 eV, to 1.79 eV, which the shift makes 2.22 eV. It narrows r²SCAN's band gap by 0.58 eV, and the same change turns the 1.92 eV in HSE06 into 1.34 eV.", "The polarisations' onsets lie close together: their spread, from where one reaches 1 per μm to where all do, is 0.05 eV.", "Up to 9 eV, the mean ε₂, smoothed by 0.1 eV, has peaks of 11 at 3.1 eV, 15 at 4.0 eV and 11 at 4.8 eV.", "The mean index rises by 0.5683 from 656 to 486 nm, for an Abbe number of 4.7, which doesn't count, since the crystal absorbs at or near those wavelengths.", "Sunlight (AM1.5G) offers 34.9 mA/cm² above the band gap of 1.34 eV, of which a film 500 nm thick on a mirror, with no reflection at its front, absorbs 10.1 by direct transitions. With only the radiative loss of a perfect absorber with that gap, a film's efficiency would be 9.4%. With so indirect a gap a real film also absorbs with a phonon's help, as silicon does, and could be far more efficient.", "Without the coupling, by the same functional and shift, absorption would reach 1 per μm at 2.68 eV, which is 0.76 eV above its band gap of 1.92 eV; the spread between polarisations would be 0.24 eV; the index at 589 nm would be 3.20; a film's efficiency would be 6.1%.", "The remaining notes are on the crystal's structure and ground state.", "The crystal lies 101 meV per atom above another structure of this formula, one from our own calculations in space group P3_121."]}, "run_times": {"this_property": ["r²SCAN single point, 2 runs (4 atoms): 4 s (100 k-points) and 5 s (392 k-points) on 4 vCPUs (AMD EPYC).", "r²SCAN single point with band energies, 3 runs (4 atoms, 100 k-points): from 4 s (bands at 11 k-points) to 5 s (bands at 43 k-points) on 4 vCPUs (AMD EPYC), summing to 14 s.", "HSE06 single point with band energies (4 atoms, 100 k-points, bands at 5 k-points): 13 s on 16 vCPUs (AMD EPYC).", "r²SCAN+SOC single point with band energies (4 atoms, 100 k-points, with a search for the band edges over many further k-points): 6 s on 16 vCPUs (AMD EPYC).", "r²SCAN+SOC single point with independent-particle optics (4 atoms, 392 k-points, 25,088-point k-mesh for the optics, 88 bands): 5.2 min on 16 vCPUs (AMD EPYC).", "r²SCAN single point with independent-particle optics (4 atoms, 392 k-points, 25,088-point k-mesh for the optics, 44 bands): 43 s on 16 vCPUs (AMD EPYC).", "r²SCAN single point with independent-particle optics (4 atoms, 196 k-points, 44 bands, k·p interpolation between the k-points): 15 s on 4 vCPUs (AMD EPYC).", "Together these used 1.7 vCPU-hours."]}}